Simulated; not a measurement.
{"formula": "Sr2NbVO6", "space_group": "I4/m", "property": "quasiparticle band gap", "method": {"name": "G₀W₀ from HSE06, without phonons or spin–orbit coupling, but for the values that name the coupling", "program": "VASP 6.6.1", "known_error": "In our tests on 15 magnetic insulators of 3d metals, G₀W₀ from HSE06 was within 0.45 eV of the measured gap, mostly an optical one, in five of divalent manganese, and 0.8 to 1.8 eV too wide in the others, but in one more, which r²SCAN leaves nearly without a gap, it was 1.1 eV too narrow."}, "notes": ["The d orbitals of V are filled as in the ground state, but neither HSE06 nor G₀W₀ has a U.", "Whether the gap is direct is judged in the zone of the magnetic cell, which is twice as large as the crystal's primitive cell and folds its bands.", "HSE06 can hold up moments and open a false gap in a compound that is really a metal, as many with one d electron or a mixed valence are.", "VASP gives the quasiparticle levels, in the ground state's magnetic order, and our own scripts extrapolate them in k-points and basis and interpolate them between k-points.", "The remaining notes are on the crystal's structure and ground state.", "r²SCAN+U can choose the wrong magnetic order, or give one to a crystal that really has none.", "With a U, an order of the d orbitals can distort a crystal far more than it really does."], "caution": "The crystal's structure or ground state is in some doubt; see the notes after the results.", "values": {"band_gap_eV": 1.91, "gap_type": "indirect, but nearly direct", "least_direct_gap_eV": 2.01, "numerical_error_eV": 0.13, "band_gap_with_spin_orbit_eV": 1.92, "band_gap_in_HSE06_eV": 1.76, "quasiparticle_weight_at_valence_top": 0.73, "quasiparticle_weight_at_conduction_bottom": 0.78}, "structure": {"cell": {"a": 5.546, "c": 8.082}, "sites": [["Sr", "4d", 0, 0.5, 0.25], ["Nb", "2a", 0, 0, 0], ["V", "2b", 0, 0, 0.5], ["O", "4e", 0, 0, 0.2454], ["O", "8h", 0.2149, 0.2863, 0]], "relaxed_in": "r²SCAN+U (U = 1 eV on V)", "starting_structure": "a calculated one from the Alexandria database"}, "ground_state": {"method": "r²SCAN+U", "program": "our DFT code", "energy_above_hull_meV_per_atom": 0, "band_gap_eV": 0.53, "magnetic_order": "antiferromagnetic"}, "notes_on_the_results": {"notes": ["By their charge within the atoms' spheres, the states at the top are 69% V d and 16% O p, and those at the bottom 42% V d and 29% Nb d. In these runs HSE06's own gap is 1.76 eV. The electrons' permittivity ε∞, in the RPA on HSE06's orbitals, is 4.6 on the finest mesh, and 5.0 on the one before. The quasiparticles' weights Z are 0.73 at the top and 0.78 at the bottom.", "Convergence: meshes of 2 and 8 k-points, with the screening and the empty bands cut off at 100 eV, put the two edge states 1.87 eV apart. Extrapolating the mesh changes that by 0.00 eV, and extrapolating the basis by +0.03 eV. These steps are numerical, and only their sum is G₀W₀'s gap. The basis's effect was found by G₀W₀ from r²SCAN+U on a coarse mesh, with cutoffs of up to 340 eV, and carried to these states by a fit on their orbitals. The gap's numerical error is about ±0.13 eV, mostly from the basis.", "With spin–orbit coupling and the spins along c, the gap is 1.92 eV. The shifts are those of like states in self-consistent r²SCAN+U, at the edges' k-points and others near them in energy. That run has a U of 4 eV, starts from the collinear filling of the d orbitals, and tries no other.", "The remaining notes are on the crystal's structure and ground state.", "The crystal's relaxation began in space group C2/m with 10 atoms in the primitive cell, and ended within 0.03 Å of the higher symmetry of space group I4/m.", "Against the structure on which the magnetic orders were first compared, the lowest one's relaxation strains the crystal by up to 1.7% and shifts atoms by up to 0.21 Å."]}, "run_times": {"this_property": ["VASP, G₀W₀@HSE06 quasiparticle energies with ground states in r²SCAN+U and HSE06 (20 atoms, 2 k-points, 640 bands, 100 eV screening cutoff, spin-polarised): 15 min on 16 vCPUs (AMD EPYC).", "VASP, G₀W₀@HSE06 quasiparticle energies with ground states in r²SCAN+U and HSE06 (20 atoms, 2×2×2 k-mesh, 640 bands, 100 eV screening cutoff, spin-polarised): 65 min on 32 vCPUs (AMD EPYC).", "VASP, ground state for G₀W₀, unfinished (10 atoms, 4 k-points): 1.9 min on 16 vCPUs (AMD EPYC).", "VASP, G₀W₀@r²SCAN+U quasiparticle energies with their ground state (20 atoms, 2 k-points, 640 bands, 100 eV screening cutoff, spin-polarised): 5.4 min on 16 vCPUs (AMD EPYC).", "VASP, G₀W₀@r²SCAN+U quasiparticle energies with their ground state, 2 runs (20 atoms, 2 k-points, spin-polarised): 32 min (2,464 bands, 260 eV screening cutoff) and 2.9 h (3,616 bands, 340 eV screening cutoff) on 32 vCPUs.", "VASP, r²SCAN+U band energies with and without spin–orbit coupling, including their ground state (20 atoms, 2 k-points, spin-polarised): 23 min on 16 vCPUs (Intel Xeon).", "Together these used 155 vCPU-hours."]}}